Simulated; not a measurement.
{"formula": "Y2Pt4Al3Sn", "space_group": "P-4m2", "property": "electric field gradients and quadrupole couplings", "method": {"name": "r²SCAN", "program": "our DFT code", "known_error": "In our tests on 74 crystals, 83 quadrupole couplings of various elements lay typically 10% from the measured ones, and within 25% four times in five, though small ones can be far off."}, "notes": ["The gradients are for atoms at rest. Vzz is the tensor's principal value of largest size. A coupling is the size of eQVzz/h, for the isotope's tabulated quadrupole moment Q (Stone, IAEA, INDC(NDS)-0833, 2021). A site's number counts its element's sites in the structure's order. The gradients are calculated with harder PAW data than usual, which can change the gradients at elements other than Pt by about a tenth.", "Spin–orbit coupling is left out, which can move the gradients at and beside Pt and Sn. In our tests it moved some heavy elements' by next to nothing, and Bi's in Bi₂Se₃ by over half."], "caution": "Some of these results are doubtful; see the notes after them.", "structure": {"cell": {"a": 4.193, "c": 10.773}, "sites": [["Y", "2g", 0, 0.5, 0.2462], ["Pt", "1a", 0, 0, 0], ["Pt", "1b", 0.5, 0.5, 0], ["Pt", "2g", 0, 0.5, 0.6494], ["Al", "1c", 0.5, 0.5, 0.5], ["Al", "2g", 0, 0.5, 0.8734], ["Sn", "1d", 0, 0, 0.5]], "relaxed_in": "r²SCAN", "starting_structure": "a calculated one from the Alexandria database"}, "values": {"sites": {"Y": {"Vzz_1e21_V_per_m2": 5.7, "asymmetry": 0.27}, "Al1": {"Vzz_1e21_V_per_m2": -1.23, "asymmetry": 0.0, "isotope": "27Al", "quadrupole_coupling_size_MHz": 4.36, "highest_NQR_line_MHz": 1.31}, "Al2": {"Vzz_1e21_V_per_m2": -1.69, "asymmetry": 0.07, "isotope": "27Al", "quadrupole_coupling_size_MHz": 5.99, "highest_NQR_line_MHz": 1.79}, "Sn": {"Vzz_1e21_V_per_m2": -2.41, "asymmetry": 0.0}}}, "ground_state": {"method": "r²SCAN", "program": "our DFT code", "energy_above_hull_meV_per_atom": 69, "magnetic_order": "none"}, "notes_on_the_results": {"notes": ["At Pt1, a coarser mesh of k-points changes the gradient by 16%.", "At Pt2, a coarser mesh of k-points changes the gradient by 17%.", "By Löwdin's projections, Pt1's d orbitals hold 9.03 electrons, and dxy + dx²−y² − (dxz + dyz)/2 − dz² is −0.08, with z along the axis of Vzz; Pt2's d orbitals hold 9.03 electrons, and dxy + dx²−y² − (dxz + dyz)/2 − dz² is −0.08, with z along the axis of Vzz; Pt3's d orbitals hold 9.06 electrons, and dxy + dx²−y² − (dxz + dyz)/2 − dz² is 0.00, with z along the axis of Vzz. These counts move charge from anions to cations, so they compare only between sites with like neighbours, and to about 0.03 electron. A positive imbalance makes Vzz more positive, but uneven p orbitals, which aren't counted, often outweigh it.", "The gradient at Pt1, Pt2 and Pt3 is what is left of large parts that cancel. In our repeats of gradients over 0.3 × 10²¹ V/m² that passed our other checks, our DFT code's and VASP's sizes differed by over a quarter at 3 of 36 sites of Pd and 12 of 55 of Pt.", "At Y, Al1, Al2 and Sn, a coarser mesh of k-points may change the gradient by up to a quarter, or by 0.04 × 10²¹ V/m² where it is small."]}, "run_times": {"this_property": ["Our DFT code, r²SCAN single point with electric field gradients (10 atoms, 2,000 k-points, 800 eV cutoff): 68 s on 16 vCPUs (AMD EPYC).", "Our DFT code, r²SCAN single point with electric field gradients (10 atoms, 968 k-points, 800 eV cutoff): 91 s on 4 vCPUs (AMD EPYC).", "Our DFT code, r²SCAN single point (10 atoms, 432 k-points): 25 s on 4 vCPUs (AMD EPYC).", "Together these used 26 vCPU-minutes."]}}